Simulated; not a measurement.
{"formula": "SrCaNBr", "space_group": "R3m", "property": "relaxed structure and formation energy", "method": {"name": "r²SCAN", "program": "dft", "known_error": "On compounds other than oxides and halides in our tests, it missed measured formation enthalpies by 0.06 eV per atom and volumes by 1.6% on average. Its competing phases and elements may have used any of our builds. Put on one zero, their energies agreed within 0.13 meV per atom in nine of ten, but about one magnetic run in fifty ended in another state."}, "notes": ["A learned potential took the relaxation's first steps, and DFT finished it. No distortion of lower symmetry was looked for, except any that an order of spins or orbitals brings, so the crystal may be unstable against one.", "The hull is built from a list of measured and predicted phases of these elements, in the same method. Most of those were relaxed by a learned potential and then loosely by DFT, which in a few left the potential's cell as it was.", "Our list of phases has no other structure of this formula, so none was compared.", "The gap in r²SCAN is typically 20 to 30% too narrow, by our tests."], "values": {"formation_energy_eV_per_atom": -1.564, "energy_above_hull_meV_per_atom": 16, "cohesive_energy_eV_per_atom": 4.06, "band_gap_eV": 2.52, "gap_is_direct": true, "least_direct_gap_eV": 2.52, "density_g_per_cm3": 4.11, "volume_Å3_per_atom": 22.38, "magnetic_order": "none", "dimensions_of_bonding": 3, "is_polar": true, "nearest_neighbours_Å": {"Ca–N": 2.5, "Sr–N": 2.59, "Ca–Br": 3.1}, "neighbours": {"Sr": "3 N at 2.59 Å and 3 Br at 3.24 Å [SrN₃Br₃ octahedron, angles 72 to 96°]", "Ca": "3 N at 2.50 Å and 3 Br at 3.10 Å [CaN₃Br₃ octahedron, angles 76 to 99°]", "N": "3 Ca at 2.50 Å and 3 Sr at 2.59 Å", "Br": "3 Ca at 3.10 Å and 3 Sr at 3.24 Å"}, "shortest_distances_of_other_pairs_Å": {"Sr–Ca": 3.37, "Sr–Sr": 3.81, "Ca–Ca": 3.81}, "lowest_mixture_of_other_formulas": [{"formula": "Ca2NBr", "space_group": "R-3m", "share_of_atoms": 0.5, "formation_energy_eV_per_atom": -1.641, "structure_is_from": "the Materials Project"}, {"formula": "Sr2NBr", "space_group": "R-3m", "share_of_atoms": 0.5, "formation_energy_eV_per_atom": -1.519, "structure_is_from": "the Materials Project"}], "energy_above_that_mixture_meV_per_atom": 16}, "structure": {"cell": {"a": 3.813, "c": 21.323}, "sites": [["Sr", "3a", 0, 0, 0], ["Ca", "3a", 0, 0, 0.4529], ["N", "3a", 0, 0, 0.7305], ["Br", "3a", 0, 0, 0.2221]], "relaxed_in": "r²SCAN", "before_relaxation": {"source": "a calculated one from the Open Quantum Materials Database", "space_group": "R3m", "cell": {"a": 3.816, "c": 21.426}, "sites": [["Sr", "3a", 0, 0, 0], ["Ca", "3a", 0, 0, 0.4529], ["N", "3a", 0, 0, 0.7303], ["Br", "3a", 0, 0, 0.2218]]}}, "notes_on_the_results": {"notes": ["Through its 3 N and 3 Br, Sr shares edges with 6 Sr and 6 Ca, and corners with 6 Ca. Through its 3 N and 3 Br, Ca shares edges with 6 Sr and 6 Ca, and corners with 6 Sr.", "The formation energy is relative to fcc Sr (ferromagnetic in r²SCAN, unlike the real metal; the moments lower that metal by about 8 meV per Sr atom), fcc Ca, N₂ molecules and solid Br₂.", "No moments survive from a start with parallel spins.", "The band gap is direct, at the zone-boundary point k = (0, 0.5, 1). Here k is in the reciprocal axes of the conventional cell."]}, "run_times": {"relaxation_and_ground_state": ["The learned potential PET-MAD, first guess at the structure, which DFT may not use (4 atoms): 12 s on 4 vCPUs (Intel Xeon).", "r²SCAN single point, 2 runs (4 atoms): 4 s (108 k-points, spin-polarised) and 5 s (500 k-points) on 4 vCPUs (AMD EPYC).", "r²SCAN relaxation (4 atoms, 108 k-points, 5 steps): 8 s on 4 vCPUs (Intel Xeon).", "r²SCAN single point with band energies, 3 runs (4 atoms, 108 k-points): from 5 s (bands at 30 k-points) to 7 s (bands at 80 k-points) on 4 vCPUs (Intel Xeon), summing to 18 s.", "Together these used 3.1 vCPU-minutes."]}}